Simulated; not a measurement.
{"formula": "Rb3YPu2S6", "space_group": "C2/m", "property": "orbital make-up of the electronic states", "method": {"name": "r²SCAN+rVV10, with Löwdin's projections of the states", "program": "our DFT code", "known_error": "In our tests on 61 crystals, our DFT code and VASP agreed within 0.05 eV on a centre and 1 point on a share nine times in ten, but another choice of orbitals often changes a share by 10 to 60% of itself, and typically moves a centre by 0.1 eV, or by 0.3 for an early metal's d and 0.7 for a metal's p."}, "notes": ["Our DFT code projects the states on free atoms' orbitals, made orthogonal by Löwdin's method, and our own script averages over energy, so counts and shares are approximate.", "A shell's centre is the mean energy of the middle 80% of its filled states, over all its element's atoms, and its marks are the means around their 10% and 90% points. Its count includes its share of the bonds, so a formally empty shell has one too.", "Energies are from the valence-band top, and states are counted down to −12 eV, or −17 for Rb 4p, Y 4d, Pu 6d and S 3p. A shell may have gaps between its marks, so its centre is a mean and needn't be a level. Weight in a distant band can pull a mark far out, and the centre too.", "In reality the 5f states of Pu are much changed by spin–orbit coupling and by correlation, which are left out, so their figures are only a rough guide.", "The shares of the highest filled and the lowest empty state are means over any states that are degenerate with them. Those within 0.3 eV can differ, since a flatter band nearby can outweigh that state.", "The rest of the states lies in shells that aren't named, such as most elements' outer s, or in no orbital, as between the atoms. Most metals' empty p shells aren't projected on, so their neighbours' counts and shares take in part of that weight.", "The d shells of Y and Pu are wide enough to take in part of the neighbours' states, so their weight in the filled states can be too high.", "These states are calculated without spin–orbit coupling, which would split Rb 4p.", "The remaining notes are on the crystal's structure and ground state.", "A partly filled 5f shell has several states in r²SCAN, and a calculation can end in one that is up to 0.1 eV per atom above the lowest, with another gap and another ranking of the magnetic orders.", "r²SCAN puts the filled 5f levels of plutonium too high and the empty ones too low, so the real gap may be much wider than r²SCAN's.", "With spin–orbit coupling a gap in r²SCAN+rVV10 is usually too narrow, so it needn't be nearer the real one than the gap without.", "r²SCAN+rVV10 can choose the wrong magnetic order, or give one to a crystal that really has none."], "caution": "The crystal's structure or ground state is in some doubt; see the notes after the results.", "structure": {"cell": {"a": 7.144, "b": 12.376, "c": 7.944, "beta": 107.38}, "sites": [["Rb", "2a", 0, 0, 0], ["Rb", "4g", 0, 0.3327, 0], ["Y", "2d", 0, 0.5, 0.5], ["Pu", "4h", 0, 0.1666, 0.5], ["S", "4i", 0.2369, 0, 0.695], ["S", "8j", 0.2292, 0.3359, 0.6948]], "relaxed_in": "r²SCAN+rVV10", "starting_structure": "a calculated one from the Alexandria database"}, "values": {"filled_shells": {"Rb 4p": {"electrons_per_atom": 6.0, "centre_eV": -11.46, "lower_mark_eV": -12.1, "upper_mark_eV": -11.2}, "Y 4d": {"electrons_per_atom": 1.7, "centre_eV": null, "lower_mark_eV": null, "upper_mark_eV": -2.2}, "Pu 6d": {"electrons_per_atom": 2.0, "centre_eV": null, "lower_mark_eV": null, "upper_mark_eV": -2.5}, "Pu 5f": {"electrons_per_atom": 5.3, "centre_eV": -0.6, "lower_mark_eV": -2.1, "upper_mark_eV": 0.0}, "S 3p": {"electrons_per_atom": 4.8, "centre_eV": -2.75, "lower_mark_eV": -3.8, "upper_mark_eV": -1.9}}, "shares_within_0.3_eV_of_the_valence_band_top_percent": {"Pu 5f": 93, "S 3p": 5, "Pu 6d": 1, "Y 4d": 1, "the rest": 1}, "shares_within_0.3_eV_of_the_conduction_band_bottom_percent": {"Pu 5f": 87, "S 3p": 6, "Pu 6d": 2, "Y 4d": 2, "the rest": 3}, "shares_of_the_highest_filled_state_percent": {"Pu 5f": 99, "S 3p": 1}, "shares_of_the_lowest_empty_state_percent": {"Pu 5f": 90, "S 3p": 3, "Y 4d": 3, "Pu 6d": 2, "the rest": 3}}, "ground_state": {"method": "r²SCAN+rVV10", "program": "our DFT code", "energy_above_hull_meV_per_atom": 0, "magnetic_order": "antiferromagnetic"}, "notes_on_the_results": {"notes": ["Part of Y 4d lies far down, among the s bands, which pull its lower mark down to −12.0 eV, and can pull its centre too, which comes out at −3.88 eV, so neither is given as a value.", "Part of Pu 6d lies far down, among the s bands, which pull its lower mark down to −12.7 eV, and can pull its centre too, which comes out at −4.97 eV, so neither is given as a value.", "The highest energy at which Rb 4p holds most of the states is −10.92 eV, and the next band begins 6.50 eV above that.", "The remaining notes are on the crystal's structure and ground state.", "The ground state's moments on plutonium are the spins alone, without the orbital moments that spin–orbit coupling brings. The real moments on plutonium, and their order, may be quite different, or they may vanish.", "In its magnetic order, a distortion shifts atoms by up to 0.02 Å, which is averaged out in the structure that is given.", "The ground state's band edges weren't searched for again with spin–orbit coupling, so its gap with that may be too wide."]}, "run_times": {"this_property": ["Our DFT code, r²SCAN+rVV10 single point with density of states (48 atoms, 4×4×4 k-mesh, 6×6×6 k-mesh for the density of states, spin-polarised): 26 min on 32 vCPUs (Intel Xeon)."]}}